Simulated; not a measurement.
{"formula": "ZnBe2Se3", "space_group": "Cc", "property": "point defect", "of": {"defect": "Al on Be's site", "site": ["Be", "4a", 0.002, 0.2543, 0.502]}, "method": {"name": "r²SCAN supercell at one k-point, searched from several starting structures in PBEsol, corrected for its size, and set against HSE06's band edges", "program": "VASP 6.6.1, with our DFT code for the band edges and the permittivity, and pydefect 0.10.1 for the correction", "known_error": "Twenty donors' levels were 0.15 eV from measured ones on average, but the seven deeper than 0.1 eV were 0.4 off and the worst 1.4; formation energies were 0.5 eV off for Schottky and Frenkel pairs, nearly all in halides, and a like calculation of neutral oxygen vacancies was 0.8 eV off."}, "notes": ["The remaining notes are on the crystal's structure and ground state.", "The gap in r²SCAN is typically 20 to 30% too narrow, by our tests."], "caution": "Some of these results are doubtful; see the notes after them.", "structure": {"cell": {"a": 6.517, "b": 11.322, "c": 6.505, "beta": 109.1}, "sites": [["Zn", "4a", 0, 0.0863, 0], ["Be", "4a", -0.0002, 0.4167, 0.0014], ["Be", "4a", 0.002, 0.2543, 0.502], ["Se", "4a", 0.1047, 0.4183, 0.3682], ["Se", "4a", 0.1349, 0.2621, 0.8701], ["Se", "4a", 0.1394, 0.0951, 0.3934]], "relaxed_in": "r²SCAN", "starting_structure": "a calculated one from the Alexandria database"}, "values": {"host_band_gap_eV": 3.53, "stable_charges": [1, -1], "further_charges_may_be_stable": true, "transition_levels": [{"charges": "+1/-1", "above_valence_band_eV": 3.09, "below_conduction_band_eV": 0.44}], "formation_energy_with_fermi_level_at_valence_band_top_eV": {"+1": -1.47, "-1": 4.71, "-2": 8.81, "-3": 12.43}, "formation_energy_with_fermi_level_in_mid_gap_eV": 0.29, "growth_for_these_energies": {"favours_the_defect": "most", "chemical_potentials_from_elements_at_0_K_eV": {"Al": -0.07, "Be": -0.18}, "in_equilibrium_with": ["the phases into which the crystal would decompose, in its place", "elemental Zn", "solid BeSe from the Materials Project", "solid ZnSe from the Materials Project", "solid ZnAl₂Se₄ from the Materials Project"]}}, "ground_state": {"method": "r²SCAN", "program": "our DFT code", "energy_above_hull_meV_per_atom": 14, "magnetic_order": "none"}, "notes_on_the_results": {"notes": ["Charges from +1 to −3 were calculated, in a supercell of 48 atoms whose images lie 9.9 Å apart. There, at one mean-value k-point, away from Γ, VASP relaxed 21 defect structures with PBEsol, and then, with r²SCAN, the best at each charge that the defect held. A relaxation stops, often at its first step in the second functional, once it is predicted to gain under 4 meV more in the first or 8 meV in the second, and that gain is counted. One that runs out of steps may have up to 50 meV left. The size correction (after Kumagai and Oba) uses a static permittivity of 8.2 to 8.3 by axis. Of two sites it is on the one that is lowest at a charge of +1, by 0.02 eV in PBEsol. Its other charges were started only there, and on another site its levels may differ.", "Aligned by the mean electrostatic potential, HSE06's valence-band top lies 0.33 eV below r²SCAN's, and its conduction-band bottom 0.08 eV above r²SCAN's, whose gap is 3.12 eV with the supercell's settings. Unless it is said below, a deep level stays put while those edges move, so its depth changes by that edge's shift.", "The level (+1/−1) takes more than one electron at once, but there the charge 0 lies 0.02 eV higher with its electron self-trapped (and its self-interaction taken out), so near that a negative U isn't shown.", "At a charge of +1, it has 4 Se at 2.35 to 2.37 Å, where Be had 4 Se at 2.23 to 2.27 Å. At a charge of −1, it has 1 Zn at 2.41 Å and 4 Se at 2.41 to 2.63 Å, where Be had 4 Se at 2.23 to 2.27 Å, and lies 0.5 Å off the site, and one Zn atom has moved 1.1 Å towards the defect's site.", "At a charge of −3 it or the atoms near it can rearrange, but the best such structure that was found misses being stable by 0.65 eV where it comes nearest: it has 2 Zn at 2.38 to 2.42 Å and 4 Se at 2.51 to 2.66 Å, where Be had 4 Se at 2.23 to 2.27 Å, and lies 0.6 Å off the site, and 2 Zn atoms have moved 1.2 Å towards the defect's site.", "These energies put the crystal 14 meV per atom above its competing phases of other formulas, which is within the functional's error, so it is taken as level with them, which narrows the chemical potentials' range or fixes them.", "The following capture's numbers are only for information, and aren't settled, since one of its two states is never stable. At a charge of 0 the defect can capture a hole from the valence-band top, which frees 3.12 eV. The atoms then move, by 4.6 amu^½ Å in mass-weighted distance, and give 0.80 eV to phonons, so the emission peaks at 2.32 eV. Of that relaxation, 0.11 eV is the correction for the cell's size, mostly for the ions' polarisation beyond it. The motion and its forces are only those within the cell. By the forces that set off that motion, the phonons' mean energy is 29 meV, and so the Huang–Rhys factor is 27. That makes the band 0.36 eV wide at half its height in the cold, and 0.50 eV at 300 K. The two states' parabolas cross 1.7 eV up, which is the classical barrier to capture without light. Any error in HSE06's gap passes into these energies. This capture is at the level (+1/0), 3.12 eV above the valence-band top and 0.42 eV below the conduction-band bottom. That isn't among the levels above, since the state at a charge of 0 misses being stable by 0.02 eV where it comes nearest. In that state the electron traps itself. 27% of its orbital is on one Al, with 40% in all on three Se nearby. The Al's 4 bonds to Se, of 2.35 to 2.37 Å, lengthen by between 0.06 and 0.18 Å. The Al moves 0.35 Å relative to those neighbours.", "With the Fermi level at the valence-band top, the formation energy is 1.64 eV at a charge of 0. By these runs that charge is never stable.", "With the Fermi level less than 1.47 eV above the valence-band top its energy is below zero, so it would form until it had pushed the Fermi level back.", "Only the nearest neighbours are listed, so longer bonds may be left out. HSE06 often makes so wide a gap too narrow, by a few tenths of an eV or, in the widest, by over 2 eV, so levels may lie further from one edge or both than is given, and one just inside the true gap may be missed. The edges' error also passes into the formation energies of charged states, and of those with a shallow or localised carrier."]}, "run_times": {"this_property": ["Our DFT code, r²SCAN single point (12 atoms, 36 k-points): 9 s on 4 vCPUs (Intel Xeon 6975P-C).", "Our DFT code, HSE06 single point with band energies (12 atoms, 3×3×3 k-mesh, bands at 3 k-points): 64 s on 16 vCPUs (Intel Xeon Platinum 8488C).", "Our DFT code, r²SCAN single point with band energies (12 atoms, 100 k-points, bands at 4 k-points): 15 s on 4 vCPUs (AMD EPYC 9R14).", "Our DFT code, r²SCAN DFPT Γ-point phonons, permittivity and Born charges with their ground state (12 atoms, 36 k-points, further k-points of its own for the field's response): 31 s on 16 vCPUs (AMD EPYC).", "pydefect, finite-size charge corrections, 26 runs: 1 to 2 s each on 4 vCPUs, summing to 51 s.", "Its runs, timed or not, include those on the perfect crystal, and any on an element, but not those behind its hull of competing phases."]}}